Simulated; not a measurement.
{"formula": "La3Ir2Si2", "space_group": "Cmcm", "property": "Mössbauer parameters", "of": {"nucleus": "193Ir"}, "method": {"name": "r²SCAN", "program": "dft", "known_error": "These runs use's own PAW data, which differ from the ground state's."}, "notes": ["Spin–orbit coupling is left out, which can move the gradients at and beside Ir. In our tests it moved some heavy elements' by next to nothing, and Bi's in Bi₂Se₃ by over half."], "values": {"sites": {"Ir1": {"isomer_shift_mm_per_s": 0.48, "quadrupole_splitting_mm_per_s": 3.94, "Vzz_1e21_V_per_m2": 25.3, "asymmetry": 0.27, "Vzz_axis": "at 87° to its shortest bond (to Si)"}, "Ir2": {"isomer_shift_mm_per_s": 1.83, "quadrupole_splitting_mm_per_s": 6.54, "Vzz_1e21_V_per_m2": 42.3, "asymmetry": 0.15, "Vzz_axis": "along a"}}, "mean_isomer_shift_mm_per_s": 1.15}, "structure": {"cell": {"a": 4.192, "b": 11.025, "c": 13.549}, "sites": [["La", "4c", 0, 0.0247, 0.25], ["La", "8f", 0, 0.2656, 0.6046], ["Ir", "4a", 0, 0, 0], ["Ir", "4c", 0, 0.3258, 0.25], ["Si", "8f", 0, 0.4445, 0.0858]], "relaxed_in": "r²SCAN", "starting_structure": "a guess, made by putting other elements into another crystal's structure, and relaxing or resizing it with learned potentials"}, "ground_state": {"method": "r²SCAN", "program": "dft", "energy_above_hull_meV_per_atom": 26, "magnetic_order": "none"}, "notes_on_the_results": {"notes": ["The parameters are for atoms at rest. Velocities are for the γ ray of 73 keV. The splitting has the sign of eQVzz, for the ground level's tabulated quadrupole moment Q of +751 mb (Stone, IAEA, INDC(NDS)-0833, 2021). A site's number counts its element's sites in the structure's order.", "By Löwdin's projections in the DFT code, Ir1's d orbitals hold 8.04 electrons, and dxy + dx²−y² − (dxz + dyz)/2 − dz² is −0.16, with z along the axis of Vzz; Ir2's d orbitals hold 8.07 electrons, and dxy + dx²−y² − (dxz + dyz)/2 − dz² is −0.08, with z along the axis of Vzz. These counts move charge from anions to cations, so they compare only between sites with like neighbours, and to about 0.03 electron. A positive imbalance makes Vzz more positive, but uneven p orbitals, which aren't counted, often outweigh it.", "The isomer shift is against Ir metal, from the density at the nucleus by a straight line that is fitted to the measured shifts of 7 sites. So few sites make the known error itself unsure, and five of them are complex ions, which we calculated in salts of our own choice."]}, "run_times": {"this_property": ["r²SCAN single point with electric field gradients (14 atoms, 648 k-points): 2.9 min on 4 vCPUs (Intel Xeon).", "r²SCAN single point with electric field gradients on a coarser k-mesh as a check (14 atoms, 324 k-points): 2.4 min on 4 vCPUs (Intel Xeon).", "r²SCAN single point (14 atoms, 324 k-points): 23 s on 16 vCPUs (AMD EPYC).", "Together these used 27 vCPU-minutes."]}}